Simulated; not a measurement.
{"formula": "LiSrAs", "space_group": "Pnma", "property": "Seebeck coefficient against doping and temperature", "of": {"carriers": "electrons"}, "method": {"name": "Boltzmann equation at a constant relaxation time, on r²SCAN's bands with spin–orbit coupling", "program": "The DFT code and BoltzTraP2 26.3.1", "known_error": "In our only tests with gaps over 1 eV in r²SCAN, on three oxides and TiCoSb, whose gaps reach 2.2 eV, it fell short of all 14 measured coefficients, typically by a third. Our checks add no k-points between the lines that a note describes, so a value can occasionally be off by several times what they show, above all where many bands cross near an edge, as in a supercell."}, "notes": ["Each mass is that of one parabolic band with as many electrons and the same conductivity or Seebeck coefficient.", "The values without an axis are for grains of all orientations side by side.", "While one sign of carrier conducts, the coefficient depends on how the relaxation time changes with energy, and not on its length. The second set of values has scattering in proportion to the density of states, which in doped crystals missed measurements by more, nearly always falling short, and sometimes had the wrong sign.", "Doping only moves the Fermi level in the static crystal's bands, which is crude at 10²¹ per cm³. Phonon drag and polarons are left out, and whether the crystal can be so doped or so heated isn't calculated.", "The remaining notes are on the crystal's structure and ground state.", "The gap in r²SCAN is typically 20 to 30% too narrow, by our tests."], "values": {"net_doping_per_cm3": [1e+18, 1e+19, 1e+20, 1e+21], "seebeck_coefficient_microvolt_per_K": {"300 K": [-450, -259, -123, -48], "600 K": [-589, -394, -219, -92], "900 K": [-669, -472, -283, -126]}, "seebeck_coefficient_with_scattering_by_density_of_states_microvolt_per_K": {"300 K": [-384, -192, -34, -19], "600 K": [-482, -286, -111, -36], "900 K": [-555, -358, -174, -54]}, "seebeck_coefficient_by_axis_microvolt_per_K": {"a": {"300 K": [-452, -262, -130, -47], "600 K": [-596, -400, -225, -94], "900 K": [-676, -478, -289, -132]}, "b": {"300 K": [-445, -253, -110, -45], "600 K": [-573, -378, -203, -87], "900 K": [-654, -457, -269, -121]}, "c": {"300 K": [-476, -288, -167, -54], "600 K": [-638, -442, -259, -99], "900 K": [-703, -505, -311, -132]}}, "conductivity_over_relaxation_time_1e18_per_ohm_m_s": {"300 K": [0.058, 0.57, 5.3, 40], "600 K": [0.05, 0.5, 4.8, 39], "900 K": [0.044, 0.44, 4.3, 36]}, "conductivity_over_relaxation_time_by_axis_1e18_per_ohm_m_s": {"a": {"300 K": [0.031, 0.31, 2.9, 24], "600 K": [0.028, 0.28, 2.7, 23], "900 K": [0.025, 0.25, 2.5, 22]}, "b": {"300 K": [0.12, 1.2, 10, 63], "600 K": [0.096, 0.95, 8.7, 61], "900 K": [0.078, 0.78, 7.4, 57]}, "c": {"300 K": [0.022, 0.22, 2.6, 33], "600 K": [0.027, 0.27, 2.9, 32], "900 K": [0.029, 0.29, 3.0, 29]}}, "undoped_seebeck_coefficient_microvolt_per_K": {"900 K": -75}, "undoped_seebeck_coefficient_with_scattering_by_density_of_states_microvolt_per_K": {"900 K": 182}, "undoped_seebeck_coefficient_by_axis_microvolt_per_K": {"a": {"900 K": 249}, "b": {"900 K": -382}, "c": {"900 K": 109}}, "undoped_conductivity_over_relaxation_time_1e18_per_ohm_m_s": {"900 K": 0.00079}, "undoped_conductivity_over_relaxation_time_by_axis_1e18_per_ohm_m_s": {"a": {"900 K": 0.00066}, "b": {"900 K": 0.0011}, "c": {"900 K": 0.00063}}, "undoped_carriers_of_each_sign_per_cm3": {"900 K": 9300000000000000.0}, "fermi_level_above_the_conduction_band_bottom_eV": {"300 K": [-0.07, 0.0, 0.1, 0.29], "600 K": [-0.2, -0.08, 0.06, 0.27], "900 K": [-0.38, -0.2, -0.01, 0.25]}, "conductivity_mass_in_electron_masses": {"300 K": [0.49, 0.49, 0.54, 0.7], "600 K": [0.56, 0.56, 0.59, 0.73], "900 K": [0.64, 0.64, 0.66, 0.78]}, "seebeck_mass_in_electron_masses": {"300 K": [0.71, 0.73, 1.0, 1.6], "600 K": [1.0, 1.1, 1.2, 1.6], "900 K": [1.3, 1.3, 1.4, 1.6]}, "highest_power_factor_over_relaxation_time_1e10_W_per_m_K2_s": {"300 K": 10, "600 K": 33, "900 K": 58}, "doping_at_that_power_factor_per_cm3": {"300 K": 4e+20, "600 K": 7e+20, "900 K": 8e+20}, "seebeck_coefficient_at_that_power_factor_microvolt_per_K": {"300 K": -79, "600 K": -112, "900 K": -138}, "with_a_coefficient_of_at_least_100_microvolt_per_K": {"highest_power_factor_over_relaxation_time_1e10_W_per_m_K2_s": {"300 K": 9.8}, "doping_at_that_power_factor_per_cm3": {"300 K": 2e+20}, "seebeck_coefficient_at_that_power_factor_microvolt_per_K": {"300 K": -100}}, "gap_of_these_bands_eV": 1.44}, "structure": {"cell": {"a": 7.632, "b": 4.512, "c": 8.086}, "sites": [["Li", "4c", 0.1533, 0.25, 0.0702], ["Sr", "4c", 0.0078, 0.25, 0.7036], ["As", "4c", 0.2764, 0.25, 0.4048]], "relaxed_in": "r²SCAN", "starting_structure": "a measured one from the Crystallography Open Database"}, "ground_state": {"method": "r²SCAN", "program": "dft", "energy_above_hull_meV_per_atom": 0, "magnetic_order": "none"}, "notes_on_the_results": {"notes": ["The bands have a gap of 1.44 eV, against a gap of 1.50 eV without spin–orbit coupling.", "Within 0.3 eV of their bottom, the conduction bands have minima at Γ (one valley) and at the zone-boundary point k = (0, 0.5, 0.5) (one valley, shared by 2 bands, 0.11 eV higher). Here k is in the reciprocal axes of the conventional cell. Valleys with a barrier of under 15 meV between them count as one. Where two bands cross, the interpolation can make the crossing look like a valley.", "The sums count the calculated bands' states within 1.2 eV of the band edges, with BoltzTraP2's limit on the Fermi function's argument (fd._FD_XMAX) set to 60. For the second set, our script finds the mean squared velocity at each energy in bins of 0.005 meV, on up to eight randomly shifted k-meshes.", "BoltzTraP2 interpolated the bands from 582 k-points that symmetry leaves distinct, and misses further points near the edges by about 1 meV. The crystal's lattice planes lie up to 8.1 Å apart, so each k-point near a band edge was put on a line of 12 across the zone, at right angles to those planes. As a check, the sums were repeated with lines of half as many, and with a Fourier series that is smoother from one line to the next, each time with other random shifts. That changes the given tables of Seebeck coefficients and conductivities by 4% or less, with a coefficient's size taken as at least 86 μV/K and at most 500.", "The undoped values hang on the gap, and the coefficient above all on the assumption that electrons and holes have the same relaxation time. At 900 K the two sets disagree even in its sign, so the bands alone don't settle it. At 900 K they hold only for a perfect crystal, since a real one's defects can outnumber so few carriers. At 300 and 600 K so few carriers cross the gap that they aren't given.", "The highest power factor is sought among the dopings of 10¹⁷ to 10²¹ per cm³ that give the coefficient the carriers' own sign, and leave the Fermi level within 0.5 eV of the gap. At 300 K its coefficient is under 100 μV/K in size, so the carriers' own conduction of heat would leave a poor thermoelectric."]}, "run_times": {"this_property": ["r²SCAN+SOC single point with band energies, 4 runs (12 atoms, 45 k-points): from 8 s (bands at 4 k-points) to 30 s (bands at 103 k-points) on 16 vCPUs (AMD EPYC), summing to 69 s.", "r²SCAN+SOC single point with band energies, 2 runs (12 atoms, 45 k-points, bands at 184 k-points): 2.3 to 3.9 min each on 16 vCPUs (Intel Xeon).", "BoltzTraP2, band interpolation and Boltzmann transport, 3 runs (12 atoms, 10 bands): from 16 s to 45 s (both of those: 582 irreducible k-points) on 4 vCPUs (AMD EPYC), summing to 91 s.", "BoltzTraP2, band interpolation and search for valleys (12 atoms, 10 bands, 220 irreducible k-points): 10 s on 4 vCPUs (AMD EPYC).", "Together these used 2.1 vCPU-hours."]}}